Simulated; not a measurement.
{"formula": "Sr2FeSbO6", "space_group": "P2_1/c", "property": "band gap and magnetic moments under pressure", "method": {"name": "r²SCAN+U (U = 2.5 eV on Fe), from cells of slightly less and more volume with the shape and atoms relaxed, at 0 K", "program": "dft", "known_error": "In our tests of r²SCAN on nine mostly stiff crystals without moments, the gap's dE/d ln V was on average 1.0 eV from the measured one and its dE/dP 7 meV per GPa, though a soft crystal's error per GPa can be many times that, and those tests say nothing of a magnet's slopes."}, "notes": ["The slopes leave out spin–orbit coupling, which can change them.", "The remaining notes are on the crystal's structure and ground state.", "In our tests on oxides, the gap in r²SCAN with a U missed measured ones by 0.5 eV on average, and was about as often too wide as too narrow.", "r²SCAN+U can choose the wrong magnetic order, or give one to a crystal that really has none."], "caution": "Some of these results are doubtful; see the notes after them.", "values": {"gap_slope_with_pressure_meV_per_GPa": 9.0, "gap_slope_with_log_volume_eV": -1.5, "least_direct_gap_slope_with_log_volume_eV": -1.41, "log_moment_slope_with_log_volume": 0.01, "hydrostatic_bulk_modulus_GPa": 165}, "structure": {"cell": {"a": 5.629, "b": 5.601, "c": 9.712, "beta": 125.43}, "sites": [["Sr", "4e", 0.2474, 0.0091, 0.7498], ["Fe", "2a", 0, 0, 0], ["Sb", "2d", 0.5, 0, 0.5], ["O", "4e", 0.2129, 0.2341, 0.4742], ["O", "4e", 0.2407, 0.738, 0.4742], ["O", "4e", 0.3019, 0.0032, 0.2523]], "relaxed_in": "r²SCAN+U (U = 2.5 eV on Fe)", "starting_structure": "a calculated one from the Alexandria database"}, "ground_state": {"method": "r²SCAN+U", "program": "dft", "energy_above_hull_meV_per_atom": 0, "band_gap_eV": 2.49, "band_gap_with_spin_orbit_eV": 2.48, "magnetic_order": "antiferromagnetic"}, "notes_on_the_results": {"notes": ["With 2% less and more volume (steps of 0.02 in ln V), and the shape and atoms relaxed, in the same magnetic order, the pressure changes by +3.46 and −3.16 GPa, which is a bulk modulus of 165 GPa. Each 1% of volume changes a by 0.30%, b by 0.35% and c by 0.34%, and the angles too.", "The r²SCAN+U gap changes by +26 meV when squeezed and by −34 meV when stretched, so dE/d ln V is −1.50 eV and dE/dP is 9.0 meV per GPa.", "The least direct gap changes by +25 meV when squeezed and by −31 meV when stretched, so its dE/d ln V is −1.41 eV and its dE/dP is 8.5 meV per GPa.", "The integral of the spin density's size, which is 0.49 μB per atom, changes by −0.02% when squeezed and by +0.02% when stretched, so d ln m/d ln V is 0.01.", "Its elastic constants didn't settle whether the structure is mechanically stable, and these results are for it with its symmetry kept."]}, "run_times": {"this_property": ["r²SCAN+U relaxation in a fixed cell, 11 runs (40 atoms, 90 k-points, spin-polarised): from 76 s (1 step) to 3.9 min (7 steps) on 16 vCPUs (AMD EPYC), summing to 26 min.", "r²SCAN+U single point with band energies, 3 runs (40 atoms, 90 k-points, bands at 56 k-points, spin-polarised): 72 to 94 s each on 16 vCPUs (AMD EPYC), summing to 4.2 min.", "Together these used 8.0 vCPU-hours."]}}